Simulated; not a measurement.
{"formula": "LiTlOsCl6", "space_group": "P-31c", "property": "a calculation that gave no result", "of": {"calculation": "magnetocrystalline anisotropy", "settings": {"functional": "r2SCAN", "self-consistent": false}}, "method": {"name": "magnetocrystalline anisotropy, for the crystal as relaxed in r²SCAN+rVV10", "program": "dft"}, "notes": ["The remaining notes are on the crystal's structure and ground state.", "The ground state's two gaps alone don't show whether spin–orbit coupling has inverted the bands.", "Without a U, the gap in r²SCAN+rVV10 of a compound with moments on an open d shell can be several times too narrow.", "With spin–orbit coupling a gap in r²SCAN+rVV10 is usually too narrow, unless the bands are inverted, so it needn't be nearer the real one than the gap without.", "The magnetic orders were compared without spin–orbit coupling, which is strong on Os, and can change which is lowest.", "r²SCAN+rVV10 can choose the wrong magnetic order, or give one to a crystal that really has none."], "structure": {"cell": {"a": 6.339, "c": 13.547}, "sites": [["Li", "2c", "1/3", "2/3", 0.25], ["Tl", "2b", 0, 0, 0], ["Os", "2d", "2/3", "1/3", 0.25], ["Cl", "12i", 0.0208, 0.3811, 0.6494]], "relaxed_in": "r²SCAN+rVV10", "starting_structure": "a calculated one from the Alexandria database"}, "ground_state": {"method": "r²SCAN+rVV10", "program": "dft", "energy_above_hull_meV_per_atom": 58, "magnetic_order": "antiferromagnetic"}, "notes_on_the_results": {"notes": ["The anisotropy is not settled, since the spins' response to spin–orbit coupling could not be solved in second variation. Self-consistent runs, which don't need that response, weren't made."]}, "run_times": {"this_calculation": ["r²SCAN single point with force-theorem magnetic anisotropy, stopped by an error (18 atoms, 48 k-points, spin-polarised): 75 s on 16 vCPUs (Intel Xeon).", "r²SCAN single point (18 atoms, 48 k-points, spin-polarised): 2.0 min on 4 vCPUs (Intel Xeon).", "pymatgen, Ewald sums of magnetic dipoles: 1 s on 4 vCPUs (AMD EPYC).", "Together these used 28 vCPU-minutes."]}}